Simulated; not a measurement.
{"formula": "Zn2(C6H10O2N3)(HPO4)(PO4)·H2O", "space_group": "P-1", "property": "a calculation that gave no result", "of": {"calculation": "a search for hops corrected by DFT", "settings": {"ion": "H", "by": "vacancy", "charge": 1, "directions": 1}}, "method": {"name": "a search for hops corrected by DFT, for the crystal as relaxed in r²SCAN+rVV10", "program": "UPET 0.3.1, and the DFT code"}, "notes": ["The remaining notes are on the crystal's structure and ground state.", "The gap in r²SCAN+rVV10 is typically 20 to 30% too narrow, by our tests."], "structure": {"cell": {"a": 8.575, "b": 8.933, "c": 9.623, "alpha": 85.71, "beta": 84.21, "gamma": 74.31}, "sites": [["N", "2i", 0.0257, 0.4811, 0.2755], ["N", "2i", 0.1404, 0.664, 0.7024], ["N", "2i", 0.3654, 0.1255, 0.123], ["H", "2i", 0.0488, 0.7976, 0.8842], ["H", "2i", 0.0835, 0.5653, 0.2952], ["H", "2i", 0.161, 0.4924, 0.5532], ["H", "2i", 0.1878, 0.857, 0.0795], ["H", "2i", 0.1719, 0.3506, 0.9569], ["H", "2i", 0.2318, 0.7166, 0.66], ["H", "2i", 0.2091, 0.5092, 0.0326], ["H", "2i", 0.2511, 0.0824, 0.7923], ["H", "2i", 0.2839, 0.1127, 0.2062], ["H", "2i", 0.3387, 0.0811, 0.0353], ["H", "2i", 0.3842, 0.1657, 0.7511], ["H", "2i", 0.4015, 0.3319, 0.1841], ["H", "2i", 0.4799, 0.0573, 0.1482], ["Zn", "2i", 0.2423, 0.0147, 0.5059], ["Zn", "2i", 0.4146, 0.6153, 0.3047], ["C", "2i", 0.0394, 0.7064, 0.8208], ["C", "2i", 0.0663, 0.3851, 0.164], ["C", "2i", 0.0995, 0.5503, 0.6457], ["C", "2i", 0.1999, 0.39, 0.054], ["C", "2i", 0.3668, 0.2905, 0.0908], ["C", "2i", 0.4994, 0.7073, 0.0269], ["P", "2i", 0.0765, 0.8671, 0.2875], ["P", "2i", 0.4665, 0.2565, 0.459], ["O", "2i", 0.0737, 0.8874, 0.1229], ["O", "2i", 0.1001, 0.1155, 0.6595], ["O", "2i", 0.1483, 0.9905, 0.3365], ["O", "2i", 0.1791, 0.7012, 0.3237], ["O", "2i", 0.3469, 0.1001, 0.8276], ["O", "2i", 0.3528, 0.8158, 0.5924], ["O", "2i", 0.3634, 0.1531, 0.422], ["O", "2i", 0.3761, 0.8199, 0.0257], ["O", "2i", 0.4073, 0.4172, 0.3875], ["O", "2i", 0.4556, 0.2707, 0.6195], ["O", "2i", 0.4754, 0.4073, 0.8851]], "relaxed_in": "r²SCAN+rVV10", "starting_structure": "a measured one from the Crystallography Open Database"}, "ground_state": {"method": "r²SCAN+rVV10", "program": "dft", "energy_above_hull_meV_per_atom": 101, "magnetic_order": "none"}, "notes_on_the_results": {"notes": ["No barrier is given for H⁺ by vacancies, since one candidate hop's saddle wasn't reached or wasn't sought, and the learned potential's rough energy halfway along it, 0.77 eV in this supercell, leaves open that this hop gives a lower path, once 0.27 eV is allowed for that energy's error. The search ran in the learned potential PET-OMat, in a supercell of 74 atoms that repeats every 8.6 Å, with the crystal's lattice held. The vacancy is made by removing H⁺, against a uniform background charge. That sets only the whole cell's charge, and a real vacancy may take another. As the potential relaxes it in this supercell, without DFT, the vacancy is lowest at H2. It is 0.05 eV higher at H4 (2 atoms of O have moved up to 1.1 Å); 0.18 eV higher at H6; 0.42 eV higher when split, with one H between two empty sites, H11 and H13, that lie 2.22 Å apart (that H has 1 O at 1.01 Å and 1 N at 1.72 Å); and 0.52 eV higher at H8. A plain vacancy at H12 isn't stable. In r²SCAN+rVV10, H4 is the lowest, and H2 is 0.11 eV higher, H8 is 0.20 eV higher, the split form on H11/H13 is 0.23 eV higher, H6 is 0.35 eV higher, H10 is 0.40 eV higher and H13 is 0.41 eV higher. Energies are counted from the vacancy's lowest form, and the potential's values, in the same supercell, are in brackets. Those values, all of the potential's other figures below and the lengths of the hops come from structures that the potential relaxed and DFT didn't. The potential's figures are counted from its own lowest form, which it puts 0.05 eV below the one that is lowest in r²SCAN+rVV10. The vacancy's hops calculated in r²SCAN+rVV10 are one from H4 to H4, of 3.90 Å, with its saddle at 0.19 eV (0.33); one from H4 to H8, of 3.38 Å, at 0.21 eV (0.55); one from H8 to the split form on H11/H13, in which 2 atoms move, but not in step, by 1.53 and 0.85 Å, at 0.26 eV (0.54); one from the split form on H11/H13 to H13, of 1.80 Å, at 0.42 eV (0.67); one from H10 to H13, of 1.67 Å, at 0.45 eV (0.71); one from H8 to H13, of 2.41 Å, at 0.47 eV (0.71); one from H8 to H10, of 2.53 Å, at 0.47 eV (0.76); one from H13 to H13, of 3.06 Å, at 0.71 eV (0.91). The potential's own energies, on structures that it relaxed and DFT didn't, give 0.76 eV in this supercell. Taken as they stand, DFT's give a path along a at 0.47 eV. That figure is at best an upper limit, and doesn't count as a value. Within one search, any second potential only recalculates the energies, with no atom moved, and its figures aren't given here."]}, "run_times": {"this_calculation": ["The learned potential PET-MAD, relaxations and nudged elastic bands for a vacancy's hops, then single points of the smaller cell in PET-OMat (73 atoms, at least 40 paths, minima and saddles relaxed again with 295 atoms): 5.3 h on 16 vCPUs (Intel Xeon).", "The learned potential PET-OMat, relaxations and nudged elastic bands for a vacancy's hops, then single points of the smaller cell in PET-MAD (73 atoms, at least 42 paths, minima and saddles relaxed again with 295 atoms): 3.3 h on 16 vCPUs (Intel Xeon).", "The learned potential PET-OMat, finite-difference Hessian to precondition DFT's steps, 15 runs (73 atoms): 40 to 76 s each on 4 vCPUs, summing to 16 min.", "r²SCAN+rVV10 single point, 80 runs (73 atoms, 1 k-point, spin-polarised, charged cell): 22 to 65 s each on 4 vCPUs (Intel Xeon), summing to 50 min.", "Together these used 142 vCPU-hours."]}}